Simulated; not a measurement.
{"formula": "Na4CdU3N8", "space_group": "R-3m", "property": "point defect", "of": {"defect": "Na on Cd's site"}, "method": {"name": "r²SCAN supercell at one k-point, searched from several starting structures in PBEsol, relaxed in VASP, given its energies by single points in our DFT code, corrected for its size, and set against HSE06's band edges", "program": "VASP 6.6.1 for the supercells' structures, with our DFT code for their energies, our DFT code for the band edges and the permittivity, and pydefect 0.10.1 for the correction", "known_error": "This sort of defect wasn't checked systematically, but donors' levels deeper than 0.1 eV were 0.4 eV from measured ones on average, and anion vacancies' 0.6 eV; formation energies were 0.5 eV off for Schottky and Frenkel pairs, nearly all in halides, and a like calculation of neutral oxygen vacancies was 0.8 eV off. All those tests but the oxygen vacancies' had VASP's energies for the supercells, and not our DFT code's. The cells weren't relaxed again in our DFT code, which would usually change the energies only slightly."}, "notes": ["Charges from +1 to −1 were calculated, in a supercell of 64 atoms whose images lie 9.7 Å apart. There, at one mean-value k-point, away from Γ, VASP relaxed ten defect structures with PBEsol, and then, with r²SCAN, the best at each charge that the defect held. A relaxation stops, often at its first step in the second functional, once it is predicted to gain under 4 meV more in the first or 8 meV in the second, and that gain is counted. One that runs out of steps may have up to 50 meV left. The size correction (after Kumagai and Oba) uses a static permittivity of 9 to 30 by axis.", "Only the nearest neighbours are listed, so longer bonds may be left out.", "The remaining notes are on the crystal's structure and ground state.", "One of its competing phases is an azide, and r²SCAN makes azides too stable beside N₂. So an azide can seem stable though the real one would release energy by giving off N₂.", "In our tests against measurement, r²SCAN bound U₂N₃ too strongly, by 0.12 to 0.15 eV per atom, though it had UN's formation energy right.", "With spin–orbit coupling a gap in r²SCAN is usually too narrow, so it needn't be nearer the real one than the gap without."], "caution": "Some of these results are doubtful; see the notes after them.", "values": {"host_band_gap_eV": 2.27, "stable_charges": [0, -1], "transition_levels": [{"charges": "0/-1", "above_valence_band_eV": 0.04, "below_conduction_band_eV": 2.23, "kind": "shallow acceptor"}], "formation_energy_with_fermi_level_at_valence_band_top_eV": {"0": 0.56, "-1": 0.6}, "formation_energy_with_fermi_level_in_mid_gap_eV": -0.54, "growth_for_these_energies": {"chemical_potentials_from_elements_at_0_K_eV": {"Na": -0.3, "Cd": -0.06}, "in_equilibrium_with": ["the phases into which the crystal would decompose, in its place", "solid NaCd₂ (structure by analogy)", "solid Na₂Cd₁₁ from the Materials Project", "solid NaN₃ from the Materials Project"]}}, "structure": {"cell": {"a": 6.901, "c": 16.82}, "sites": [["Na", "3a", 0, 0, 0], ["Na", "9e", 0.5, 0, 0], ["Cd", "3b", 0, 0, 0.5], ["U", "9d", 0.5, 0, 0.5], ["N", "6c", 0, 0, 0.23], ["N", "18h", 0.1482, 0.8518, 0.1037]], "relaxed_in": "r²SCAN", "starting_structure": "a calculated one from the Alexandria database"}, "ground_state": {"method": "r²SCAN", "program": "our DFT code", "energy_above_hull_meV_per_atom": 27, "magnetic_order": "none"}, "notes_on_the_results": {"notes": ["Those differ slightly, which adds to the error of any difference between the runs, and can by itself fail a check.", "Aligned by the mean electrostatic potential, HSE06's valence-band top lies 0.42 eV below r²SCAN's, and its conduction-band bottom 0.75 eV above r²SCAN's, whose gap is 1.10 eV with the supercell's settings. These values leave out spin–orbit coupling, which narrows the ground state's gap by 0.21 eV. Unless it is said below, a deep level stays put while those edges move, so its depth changes by that edge's shift.", "The formation energies and levels are from single points in our DFT code with r²SCAN, at the same k-point, on the structures that VASP relaxed: the perfect cell's and the defect's at charges of +1, 0 and −1. The elements' energies are our DFT code's too, as the chemical potentials are. The structures, the spins, the orbitals that decide which states count and the band masses are VASP's. So are r²SCAN's own gap and band edges above.", "The level (0/−1) is shallow: no deeper state of its hole was found by a search that began in PBEsol, and a hydrogen-like model with a calculated band mass of 1.3 free-electron masses binds it by roughly 0.042 eV.", "At a charge of −1, it has 6 N at 2.48 Å, where Cd had 6 N at 2.45 Å.", "By these energies the crystal can't form from N₂ at 1000 K and 1 bar (−1.03 eV for N), so, of the growths that its competing phases allow, the one that needs the least of that gas is taken, whether or not it is the best. These energies put the crystal 27 meV per atom above its competing phases of other formulas, which is within the functional's error, so it is taken as level with them, which narrows the chemical potentials' range or fixes them.", "Much of the conduction-band bottom lies on U, whose 5f levels r²SCAN misplaces, so the defect's levels are less sure than usual.", "With the Fermi level at the valence-band top, the formation energy is 2.48 eV at a charge of +1. By these runs that charge is never stable, and in a larger cell the defect may not keep it.", "With the Fermi level less than 1.67 eV below the conduction-band bottom its energy is below zero, so it would form until it had pushed the Fermi level back.", "The remaining notes are on the crystal's structure and ground state.", "At its size, the gap in r²SCAN is typically 20 to 40% too narrow, by our tests, and can be under half the real one."]}, "run_times": {"this_property": ["Our DFT code, r²SCAN single point (16 atoms, 50 k-points): 9 s on 4 vCPUs (Intel Xeon).", "Our DFT code, HSE06 single point (16 atoms, 4×4×4 k-mesh): 36 s on 16 vCPUs (Intel Xeon).", "Our DFT code, r²SCAN single point with band energies (16 atoms, 108 k-points, bands at 4 k-points): 18 s on 4 vCPUs (Intel Xeon).", "Our DFT code, r²SCAN DFPT Γ-point phonons, permittivity and Born charges with their ground state (16 atoms, 98 k-points, 256-point k-mesh for the field's response in a reduced basis): 19 min on 16 vCPUs (Intel Xeon).", "pydefect, finite-size charge corrections, 10 runs: 2 to 3 s each on 4 vCPUs, summing to 22 s.", "Our DFT code, r²SCAN single point, 4 runs (64 atoms, 1 k-point): from 62 s (charged cell) to 2.2 min (spin-polarised) on 4 vCPUs (Intel Xeon), summing to 6.2 min.", "Its runs, timed or not, include those on the perfect crystal, and any on an element, but not those behind its hull of competing phases."]}}